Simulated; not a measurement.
{"formula": "Ag3P2O7", "space_group": "Imma", "property": "phonon spectrum", "method": {"name": "harmonic phonons by finite displacements in r²SCAN", "program": "The DFT code for the forces and phonopy 4.13 for the interpolation, with our own scripts for the force constants and sums", "known_error": "In our tests of r²SCAN on magnetic insulators, mostly with a U, the highest optical frequency at Γ, without any longitudinal shift, was typically 1% from the measured one and at worst 35% (17 crystals), and the entropy, which lacks the spins' part, up to 22% too low (4)."}, "notes": ["The force constants are from frozen waves at 5 distinct wavevectors, on a superlattice that is at least 11 Å across. The softest waves were calculated again with more k-points.", "The sums over the modes are given whether or not the crystal survives to each temperature, and leave out anharmonicity, thermal expansion and the spins' part.", "An instability between the calculated wavevectors could be missed, as could a weak one to a uniform strain.", "The Debye temperature is that of a Debye spectrum with the same mean frequency, and can lie far from the usual one, which rests on the sound waves.", "The dispersion's lines are in the reciprocal axes of the conventional cell, and run from Γ up to the wave that doubles the primitive cell. A point with * is interpolated, which is least sure for the lowest branches, and can make a real mode imaginary. Without the LO–TO splitting, its longitudinal modes may be too low at ζ = 0, and any interpolated point is less sure.", "Wavevectors q are in the reciprocal axes of the conventional cell. After ≡ comes the shortest equivalent one.", "The remaining notes are on the crystal's structure and ground state.", "r²SCAN can choose the wrong magnetic order, or give one to a crystal that really has none."], "caution": "Some of these results are doubtful; see the notes after them.", "structure": {"cell": {"a": 8.686, "b": 14.099, "c": 5.568}, "sites": [["Ag", "4c", 0.25, 0.25, 0.25], ["Ag", "8f", 0.2075, 0, 0], ["P", "8h", 0, 0.1461, 0.6132], ["O", "4e", 0, 0.25, 0.7358], ["O", "8h", 0, 0.0754, 0.8156], ["O", "16j", 0.1473, 0.139, 0.4618]], "relaxed_in": "r²SCAN", "starting_structure": "a calculated one from the Open Quantum Materials Database"}, "values": {"has_imaginary_modes": null, "highest_frequency_cm-1": 1133, "optical_frequencies_at_gamma_cm-1": [16, 38, 42, 49, 61, 61, 68, 71, 72, 88, 92, 100, 103, 104, 105, 105, 110, 120, 126, 139, 146, 159, 168, 177, 182, 207, 225, 235, 236, 241, 278, 285, 292, 299, 312, 331, 351, 360, 401, 416, 417, 475, 478, 478, 494, 508, 523, 527, 544, 551, 555, 596, 601, 709, 715, 889, 891, 965, 969, 996, 997, 997, 1008, 1009, 1016, 1102, 1110, 1117, 1120], "frequencies_at_zone_boundary_cm-1": {"q = (0, 0, 1) ≡ (0, 1, 0)": [2, 24, 39, 45, 50, 57, 64, 71, 75, 75, 76, 93, 94, 97, 104, 106, 106, 110, 116, 119, 121, 125, 126, 126, 128, 164, 168, 172, 177, 226, 235, 246, 276, 279, 281, 289, 292, 313, 326, 364, 365, 392, 415, 420, 473, 482, 482, 485, 511, 518, 538, 543, 544, 563, 591, 603, 711, 713, 886, 894, 963, 974, 995, 998, 999, 1007, 1016, 1016, 1106, 1113, 1120, 1122], "q = (1/2, 1/2, 0)": [20, 20, 32, 32, 48, 48, 58, 58, 71, 71, 82, 82, 87, 87, 100, 100, 109, 109, 117, 117, 119, 119, 139, 139, 156, 156, 174, 174, 222, 222, 231, 231, 270, 270, 287, 287, 290, 290, 351, 351, 382, 382, 416, 416, 478, 478, 484, 484, 516, 516, 540, 540, 554, 554, 598, 598, 712, 712, 890, 890, 968, 968, 994, 994, 1011, 1011, 1019, 1019, 1108, 1108, 1120, 1120], "q = (0, 1/2, 1/2)": [27, 38, 48, 50, 56, 60, 62, 63, 71, 74, 78, 81, 82, 84, 95, 96, 100, 110, 115, 117, 117, 124, 134, 143, 146, 152, 174, 183, 202, 214, 240, 240, 273, 274, 276, 283, 291, 302, 328, 359, 365, 401, 415, 420, 471, 477, 483, 496, 518, 528, 532, 533, 540, 558, 596, 602, 714, 715, 889, 889, 965, 969, 998, 998, 1006, 1007, 1009, 1013, 1106, 1109, 1127, 1129], "q = (1/2, 0, 1/2)": [34, 40, 48, 50, 54, 56, 64, 68, 70, 73, 76, 79, 80, 88, 90, 90, 104, 118, 118, 118, 119, 121, 127, 148, 149, 159, 176, 180, 204, 212, 224, 230, 282, 283, 283, 286, 290, 291, 338, 347, 377, 384, 416, 418, 478, 481, 482, 488, 521, 525, 531, 536, 548, 549, 600, 600, 712, 716, 888, 889, 967, 967, 993, 996, 1010, 1011, 1011, 1012, 1104, 1116, 1119, 1132]}, "dispersion_cm-1": {"(ζ, 0, 0)": {"ζ = 0": [0, 0, 0, 16, 38, 42, 49, 61, 61, 68, 71, 72, 88, 92, 100, 103, 104, 105, 105, 110, 120, 126, 139, 146, 159, 168, 177, 182, 207, 225, 235, 236, 241, 278, 285, 292, 299, 312, 331, 351, 360, 401, 416, 417, 475, 478, 478, 494, 508, 523, 527, 544, 551, 555, 596, 601, 709, 715, 889, 891, 965, 969, 996, 997, 997, 1008, 1009, 1016, 1102, 1110, 1117, 1120], "ζ = 1/2*": [19, 20, 40, 44, 46, 47, 55, 59, 62, 65, 77, 83, 85, 93, 96, 103, 105, 112, 113, 117, 120, 123, 136, 143, 152, 160, 172, 178, 220, 224, 226, 235, 264, 274, 284, 288, 292, 293, 348, 353, 381, 384, 415, 418, 475, 480, 480, 488, 510, 522, 536, 547, 549, 555, 596, 600, 710, 714, 889, 891, 966, 969, 993, 994, 1011, 1012, 1018, 1020, 1104, 1113, 1118, 1121], "ζ = 1": [2, 24, 39, 45, 50, 57, 64, 71, 75, 75, 76, 93, 94, 97, 104, 106, 106, 110, 116, 119, 121, 125, 126, 126, 128, 164, 168, 172, 177, 226, 235, 246, 276, 279, 281, 289, 292, 313, 326, 364, 365, 392, 415, 420, 473, 482, 482, 485, 511, 518, 538, 543, 544, 563, 591, 603, 711, 713, 886, 894, 963, 974, 995, 998, 999, 1007, 1016, 1016, 1106, 1113, 1120, 1122]}, "(0, ζ, 0)": {"ζ = 0": [0, 0, 0, 16, 38, 42, 49, 61, 61, 68, 71, 72, 88, 92, 100, 103, 104, 105, 105, 110, 120, 126, 139, 146, 159, 168, 177, 182, 207, 225, 235, 236, 241, 278, 285, 292, 299, 312, 331, 351, 360, 401, 416, 417, 475, 478, 478, 494, 508, 523, 527, 544, 551, 555, 596, 601, 709, 715, 889, 891, 965, 969, 996, 997, 997, 1008, 1009, 1016, 1102, 1110, 1117, 1120], "ζ = 1/2*": [9, 22, 28, 36, 45, 53, 63, 64, 66, 74, 74, 78, 90, 92, 98, 99, 101, 105, 112, 120, 120, 127, 132, 133, 152, 166, 172, 174, 203, 216, 236, 247, 253, 279, 287, 290, 296, 312, 329, 358, 363, 397, 416, 418, 476, 479, 480, 489, 513, 517, 534, 542, 546, 561, 594, 602, 711, 713, 887, 892, 964, 971, 995, 998, 998, 1007, 1012, 1017, 1108, 1108, 1120, 1121], "ζ = 1": [2, 24, 39, 45, 50, 57, 64, 71, 75, 75, 76, 93, 94, 97, 104, 106, 106, 110, 116, 119, 121, 125, 126, 126, 128, 164, 168, 172, 177, 226, 235, 246, 276, 279, 281, 289, 292, 313, 326, 364, 365, 392, 415, 420, 473, 482, 482, 485, 511, 518, 538, 543, 544, 563, 591, 603, 711, 713, 886, 894, 963, 974, 995, 998, 999, 1007, 1016, 1016, 1106, 1113, 1120, 1122]}, "(0, 0, ζ)": {"ζ = 0": [0, 0, 0, 16, 38, 42, 49, 61, 61, 68, 71, 72, 88, 92, 100, 103, 104, 105, 105, 110, 120, 126, 139, 146, 159, 168, 177, 182, 207, 225, 235, 236, 241, 278, 285, 292, 299, 312, 331, 351, 360, 401, 416, 417, 475, 478, 478, 494, 508, 523, 527, 544, 551, 555, 596, 601, 709, 715, 889, 891, 965, 969, 996, 997, 997, 1008, 1009, 1016, 1102, 1110, 1117, 1120], "ζ = 1/2*": [32, 37, 40, 43, 54, 62, 68, 69, 70, 77, 79, 80, 84, 85, 92, 93, 101, 110, 115, 120, 121, 124, 129, 141, 145, 156, 175, 182, 202, 214, 235, 241, 274, 276, 279, 282, 292, 298, 328, 359, 365, 401, 415, 420, 471, 477, 483, 496, 516, 529, 533, 536, 540, 557, 596, 602, 712, 716, 888, 890, 965, 970, 996, 1000, 1006, 1007, 1009, 1013, 1103, 1117, 1119, 1133], "ζ = 1": [2, 24, 39, 45, 50, 57, 64, 71, 75, 75, 76, 93, 94, 97, 104, 106, 106, 110, 116, 119, 121, 125, 126, 126, 128, 164, 168, 172, 177, 226, 235, 246, 276, 279, 281, 289, 292, 313, 326, 364, 365, 392, 415, 420, 473, 482, 482, 485, 511, 518, 538, 543, 544, 563, 591, 603, 711, 713, 886, 894, 963, 974, 995, 998, 999, 1007, 1016, 1016, 1106, 1113, 1120, 1122]}}, "density_of_states": {"bin_width_cm-1": 100, "percent_of_modes": [22, 17, 13, 6, 8, 10, 1, 3, 3, 6, 5, 6]}, "mean_frequency_cm-1": 410, "mean_frequency_by_element_cm-1": {"Ag": 105, "P": 606, "O": 484}, "debye_temperature_of_the_mean_frequency_K": 786, "widest_gap_cm-1": 170, "branch_groups": [{"branches": 38, "range_cm-1": [0, 314], "kinetic_energy_percent": {"Ag": 46, "O": 45}}, {"branches": 4, "range_cm-1": [326, 401], "kinetic_energy_percent": {"O": 80, "P": 15}}, {"branches": 2, "range_cm-1": [414, 421], "kinetic_energy_percent": {"O": 87, "P": 13}}, {"branches": 4, "range_cm-1": [470, 496], "kinetic_energy_percent": {"O": 79, "P": 21}}, {"branches": 6, "range_cm-1": [508, 563], "kinetic_energy_percent": {"O": 75, "P": 24}}, {"branches": 2, "range_cm-1": [591, 603], "kinetic_energy_percent": {"O": 84, "P": 16}}, {"branches": 2, "range_cm-1": [709, 716], "kinetic_energy_percent": {"O": 50, "P": 50}}, {"branches": 2, "range_cm-1": [886, 894], "kinetic_energy_percent": {"O": 80, "P": 20}}, {"branches": 2, "range_cm-1": [963, 974], "kinetic_energy_percent": {"O": 97}}, {"branches": 6, "range_cm-1": [992, 1022], "kinetic_energy_percent": {"O": 64, "P": 36}}, {"branches": 4, "range_cm-1": [1101, 1133], "kinetic_energy_percent": {"O": 60, "P": 40}}], "zero_point_energy_meV_per_atom": 76.2, "vibrational_free_energy_meV_per_atom": {"50 K": 76, "100 K": 72, "200 K": 58, "298 K": 37, "600 K": -63, "1000 K": -247}, "vibrational_entropy_J_per_K_mol_atoms": {"50 K": 3.9, "100 K": 9.2, "200 K": 17.6, "298 K": 24.1, "600 K": 38.2, "1000 K": 50.0}, "isochoric_heat_capacity_J_per_K_mol_atoms": {"50 K": 5.7, "100 K": 9.8, "200 K": 14.7, "298 K": 17.8, "600 K": 22.2, "1000 K": 23.8}, "isochoric_specific_heat_at_298_K_J_per_g_K": 0.429, "mean_on_site_force_constant_N_per_m": {"Ag": 106, "P": 914, "O": 324}, "rms_displacement_along_one_axis_at_298_K_Å": null, "rms_displacement_along_one_axis_at_0_K_Å": null, "rms_displacement_by_axis_at_298_K_Å": null}, "ground_state": {"method": "r²SCAN", "program": "dft", "energy_above_hull_meV_per_atom": 0, "magnetic_order": "antiferromagnetic"}, "notes_on_the_results": {"notes": ["With so small a gap the electrons are smeared by 0.15 eV, as a metal's are, which can put some of them across it.", "The band gap in r²SCAN is too small for Born charges, so the LO–TO splitting is left out near Γ, and the top of each band of modes may be too low. So may the highest frequency, and any gap between the bands may be too wide or not be real.", "The mode of 2 cm⁻¹ at the zone-boundary point q = (0, 0, 1) ≡ (0, 1, 0) is within the calculation's noise of zero, and so might be imaginary.", "The zone's boundary is listed only where a wave doubles the cell. The softest mode there has 96% of its kinetic energy on Ag. Ag moves furthest.", "A mode at Γ or on the zone's boundary is too soft, beside the calculation's noise, to be sure of its frequency or that it's real, so the displacements are unsettled and may be far off, and the sums at 50 to 200 K are less sure than the rest.", "The forces are those of its calculated antiferromagnetic order at 0 K.", "The remaining notes are on the crystal's structure and ground state.", "The crystal's relaxation began in space group C2/c with 24 atoms in the primitive cell, and ended within 0.03 Å of the higher symmetry of space group Imma.", "Without a U, the gap in r²SCAN of a compound with moments on an open d shell can be several times too narrow."]}, "run_times": {"this_property": ["r²SCAN single point, 105 runs (spin-polarised): from 43 s (24 atoms, 192 k-points) to 9.6 min (48 atoms, 288 k-points) on 16 vCPUs, summing to 5.7 h.", "r²SCAN single point, 46 runs (48 atoms, 288 k-points, spin-polarised): 2.9 to 7.0 min each on 32 vCPUs (AMD EPYC), summing to 4.0 h.", "phonopy, phonon spectrum and thermal properties from given force constants (24 atoms): 2 s on 4 vCPUs (AMD EPYC).", "phonopy, phonon density of states from given force constants (24 atoms): 2 s on 4 vCPUs (AMD EPYC).", "phonopy, phonon dispersion from given force constants (24 atoms): 1 s on 4 vCPUs (AMD EPYC).", "Together these used 219 vCPU-hours."]}}